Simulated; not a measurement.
{"property": "capture of carriers at a defect's level", "host": "wurtzite AlN", "formula": "AlN", "space_group": "P6_3mc", "defect": "Be on a site of Al next to Ca on a site of Al", "symbol": "Be_Al–Ca_Al", "level": "(+2/+1)", "series": ["Capture at the levels of Be_Al–Ca_Al in wurtzite AlN", "Capture at the (+2/+1) level of Be_Al in wurtzite AlN, alone and with a neighbouring defect", "Capture at the (+2/+1) level of Ca_Al in wurtzite AlN, alone and with a neighbouring defect"], "method": "Every value is calculated by DFT, and not measured, in our plane-wave PAW DFT code. Each is under its method's name: the screened hybrid HSE06; DD-r²SCAN, which is r²SCAN with a share of 1/ε∞ = 0.236 of unscreened exact exchange; the middle-range hybrid HISS; or plain r²SCAN, whose gap is too narrow. The cell has 160 sites, on r²SCAN's lattice, with one mean-value k-point and smooth cutoffs centred on 480 eV (HSE06 and HISS) and 510 eV (DD-r²SCAN and r²SCAN). Each charge's start came from a search of many sites, shapes and spins in r²SCAN and HSE06, on an earlier build. HSE06 relaxed those starts. To find two states that a downhill path joins, one charge's structure is then given the other charge and relaxed. Each method relaxed both states at those spins, and followed each along the line through the minima, with closed shells kept unpolarised. Lower electronic states were searched for at both minima's structures, and not at the other points. The points take a looser SCF tolerance than the default, which moved a test's energy by under 0.2 meV. Where the carrier leaves its orbital on the defect, the difference of the two curves is extended as a straight line. Levels have Kumagai and Oba's correction (Phys. Rev. B 89, 195205), and count from that method's own band edges. The ions beyond the cell are added, as a second vibration that a point charge displaces, to the relaxation energies, Huang–Rhys factors, light, barriers and cross-sections. Cross-sections follow Alkauskas, Yan and Van de Walle (Phys. Rev. B 90, 075202), on each method's anharmonic curves. All take HSE06's electron–phonon coupling with the bands within 26 meV of the edge, uncorrected for the cell's charge, and a point charge's Sommerfeld factor at HSE06's harmonic mean mass. That analysis is by our own code. There is no spin–orbit coupling, dispersion term, vibrational entropy or narrowing of the gap by vibrations.", "lab_check": {"result": "This kind missed most of the marks that were set before it was compared with measurements. Only its levels passed. The figures are HSE06's, mostly for Si, Ge and GaN, and no gate oxide or silicon nitride was checked.", "levels": "Passed in HSE06 and DD-r²SCAN, and missed in the other two. 55 of 57 were found, and missed by 0.13 eV on average (10% of the gap), and by up to 0.67. DD-r²SCAN's missed by 0.13, HISS's by 0.18 and r²SCAN's by 0.28. Differences within a host missed by 0.14 eV, which is 90% of their mean size, though those over 0.2 eV had the right sign in 93% of pairs. The only three in oxides (Ga₂O₃ and ZnO) were all about 0.4 eV too shallow (34 to 71% of their depth). HSE06's gaps of GaN and AlN are 8% too narrow, and the other hybrids' 5 to 16% too wide. Oxides' gaps may be further off.", "relaxation_energies": "Missed. 20 were too large by 0.17 eV on average (53% of the measured mean), as an offset and not a factor, and the other hybrids' were larger still. In GaN about 0.07 eV of that comes from how the measured ones are defined. Changes within a host were good to 28%, and those over 0.1 eV had the right sign in 96% of pairs. Ten phonon energies were 37% too low, largely as they leave out the ions beyond the cell.", "light": "Missed. All 16 energies were too low, by 0.45 eV on average (17%; DD-r²SCAN's missed by 12% and HISS's by 11%) and by up to 1.3 in ZnO, though changes over 0.2 eV within a host all had the right sign. Ten widths in GaN were within 11% on average, but their order was unreliable.", "cross_sections": "Missed badly. 30 of 44 got a value. The 16 that release under three times their relaxation energy were off by a median factor of 10, and by up to 10⁵. The other 14 were off by a median factor of about 6,000, and by up to 10¹⁰ or more, nearly all too low, as were all 7 at attractive centres.", "barriers": "Missed. The cross-sections' own had a value for only 11, which missed by 0.02 eV on average, or as much as their size. Of the 16 classical barriers on the curves, 8 were under 0.1 eV, and the rest were 0.12 to 2.3 eV. So a high barrier or a small cross-section here doesn't show that the real capture is slow."}, "known_error": "A random sample, of 69 levels of 25 defects, was repeated in HSE06 in a cell about twice as large, at one k-point. In gaps over 2 eV the levels moved by 0.3% of the gap on average, the relaxation energies by 1.5% of their mean and the barriers by 5% of theirs. In narrower gaps those were 1.3%, 7% and 27%, the last mostly in a few cases. Cross-sections typically moved under twofold, but at worst by over 10⁵ (in Ge). By the later, fuller set of those repeats, about one in nine distances between the minima, and one in seven Huang–Rhys factors, moved by 10% or more. Searching 26 crossings in all coordinates changed their barriers by about 20% of their mean, and lowered 5 by over 0.1 eV. In a small cell, VASP's HSE06 repeated 172 sums of the two relaxation energies to 0.3% of their mean in the wider gaps, and to 0.5% in the narrower. In one more it ended in another electronic state, and was 55% higher. A barrier that rests on an extended curve is rough. Searching 61 defects again, with three times the random moves, found a lower state at 7 of their 183 stable charges (4%).", "definitions": "Q is the mass-weighted distance along the straight line from the higher charge's minimum (x = 0) to the lower's (x = 1). A charge's relaxation energy is its energy at the other's structure above its own minimum. Its phonon energy is from the cell's curvature along Q about that minimum, and its Huang–Rhys factor counts the phonons in its relaxation. A barrier on the curves is the least classical energy at which the two states meet, with the carrier at its band's edge. Tunnelling or a crossing off the line can make a real activation energy far lower, and a repulsive centre's field adds to it. Marcus's is (released − λ)²/4λ, for the mean relaxation energy λ, where the two are within twofold. A capture is inverted if it releases more than the final charge's relaxation energy. Light's energies are vertical ones, between the level and that band's edge. They're given where they lie in the gap and both charges keep the carrier on the defect, and don't show that it glows. A width is at half height, for a Gaussian. It takes one vibration along the line for all those in the cell, and so is narrower than they would give wherever soft and stiff ones both take part. A cross-section is for direct capture by many phonons alone, into one final structure, and is the coefficient over √(3kT/m), with the density-of-states mass. It leaves out capture through excited or hydrogen-like states, other vibrations, Auger capture and light, so a real one can be far larger. The carrier is taken to be in its band, though many oxides trap holes by themselves. A host's atom between the sites, with an empty site beside it, has sometimes just swung aside by about 1 Å, with its bonds whole. A small v is a vacancy.", "notes_with_values_in_HSE06_unless_they_name_another_method": ["Some of these results are doubtful; see the notes after them."], "band_gap_eV": {"HSE06": 5.59, "DD-r²SCAN": 6.65, "HISS": 6.62, "r²SCAN": 4.91}, "level_above_valence_band_eV": {"HSE06": 0.11, "DD-r²SCAN": 0.64, "HISS": 0.55, "r²SCAN": 0.26}, "distance_between_the_minima_u½Å": {"HSE06": 1.28, "DD-r²SCAN": 1.31, "HISS": 1.34, "r²SCAN": 2.94}, "longest_move_of_an_atom_Å": {"HSE06": 0.12, "DD-r²SCAN": 0.13, "HISS": 0.13, "r²SCAN": 0.42}, "part_of_each_relaxation_energy_from_ions_beyond_the_cell_eV": 0.2, "states": [{"charge": 2, "net_spin_μB": 2, "structure_in_HSE06": "One N lies between the sites, with 1 N at 1.42 Å, 1 Be at 1.62 Å and 1 Ca at 2.37 Å. One Be lies 0.56 Å from a 4-fold site of Al, with 3 N at 1.62 to 1.65 Å. One Ca lies 0.42 Å from a 4-fold site of Al, with 5 N at 2.18 to 2.83 Å. A 4-fold site of N is empty, 1.51 Å from the N, 2.23 Å from the Be and 1.49 Å from the Ca. Of the host's other atoms, these have drawn together: Al–N from 3.08 to 2.12 Å.", "relaxation_is_a_rough_one_from_an_extended_curve_in": "r²SCAN", "relaxation_energy_eV": {"HSE06": 0.56, "DD-r²SCAN": 0.7, "HISS": 0.9, "r²SCAN": 1.16}, "phonon_energy_meV": {"HSE06": 53, "DD-r²SCAN": 56, "HISS": 57, "r²SCAN": 35}, "Huang_Rhys_factor": {"HSE06": 8.6, "DD-r²SCAN": 11.0, "HISS": 14.0, "r²SCAN": 29.0}}, {"charge": 1, "net_spin_μB": 1, "structure_in_HSE06": "One N lies between the sites, with 1 N at 1.42 Å, 1 Be at 1.62 Å and 1 Ca at 2.39 Å. One Be lies 0.56 Å from a 4-fold site of Al, with 3 N at 1.62 to 1.65 Å. One Ca lies 0.37 Å from a 4-fold site of Al, with 5 N at 2.19 to 2.89 Å. A 4-fold site of N is empty, 1.53 Å from the N, 2.23 Å from the Be and 1.53 Å from the Ca. Of the host's other atoms, these have drawn together: Al–N from 3.08 to 2.14 Å.", "relaxation_energy_eV": {"HSE06": 0.84, "DD-r²SCAN": 0.91, "HISS": 0.96, "r²SCAN": 1.18}, "phonon_energy_meV": {"HSE06": 58, "DD-r²SCAN": 60, "HISS": 61, "r²SCAN": 32}, "Huang_Rhys_factor": {"HSE06": 13.0, "DD-r²SCAN": 13.0, "HISS": 14.0, "r²SCAN": 33.0}}], "electron_capture": {"reaction": "Be_Al–Ca_Al(+2) + e⁻ → Be_Al–Ca_Al(+1)", "centre": "attractive", "energy_released_eV": {"HSE06": 5.48, "DD-r²SCAN": 6.01, "HISS": 6.07, "r²SCAN": 4.65}, "barrier_rests_on_an_extended_curve_in": "HSE06, DD-r²SCAN, HISS and r²SCAN", "barrier_on_the_curves_eV": {"HSE06": "over 2.5", "DD-r²SCAN": "over 2.5", "HISS": "over 2.5", "r²SCAN": "over 2.5"}, "Marcus's_barrier_eV": {"HSE06": "over 2.5", "DD-r²SCAN": "over 2.5", "HISS": "over 2.5", "r²SCAN": "over 2.5"}, "emitted_light_eV": {"HSE06": 4.65, "DD-r²SCAN": 5.1, "HISS": 5.11, "r²SCAN": 3.46}, "its_width_at_0_K_eV": {"HSE06": 0.57, "DD-r²SCAN": 0.59, "HISS": 0.61, "r²SCAN": 0.54}, "doubts_on_the_cross_section": "In HSE06 the capture releases over three times its relaxation energy, where one vibration gives far too little, and other routes usually take over. The coupling along the line is very weak, as it is where symmetry forbids it, so other vibrations, or a band just past the edge, may carry the capture. An attractive centre often captures much faster through its hydrogen-like states.", "direct_multiphonon_cross_section_at_300_K_cm²": {"HSE06": "under 1e-24", "DD-r²SCAN": "under 1e-24", "HISS": "under 1e-24"}, "in_HSE06": {"coupling_eV_per_u½Å": 0.0027, "coupling_taken_at": "Be_Al–Ca_Al(+2)", "Sommerfeld_factor_at_300_K": 22.0}}, "hole_capture": {"reaction": "Be_Al–Ca_Al(+1) + h⁺ → Be_Al–Ca_Al(+2)", "centre": "repulsive", "energy_released_eV": {"HSE06": 0.11, "DD-r²SCAN": 0.64, "HISS": 0.55, "r²SCAN": 0.26}, "barrier_rests_on_an_extended_curve_in": "DD-r²SCAN and r²SCAN", "barrier_on_the_curves_eV": {"DD-r²SCAN": 0.01, "HISS": 0.04}, "Marcus's_barrier_eV": {"HSE06": 0.12, "DD-r²SCAN": 0.01, "HISS": 0.04, "r²SCAN": 0.18}, "absorbed_light_that_frees_the_carrier_eV": {"HSE06": 0.95, "DD-r²SCAN": 1.54, "HISS": 1.5, "r²SCAN": 1.44}, "direct_multiphonon_cross_section_at_300_K_cm²": {"HSE06": 1e-19, "DD-r²SCAN": 8.6e-18, "HISS": 3.9e-18}, "its_range_among_the_hybrids_in_decades": 1.9, "in_HSE06": {"coupling_eV_per_u½Å": 0.051, "coupling_taken_at": "Be_Al–Ca_Al(+2)", "Sommerfeld_factor_at_300_K": 0.0011, "coefficient_at_300_K_cm³_per_s": 9.6e-13, "cross_section_cm²": {"150 K": 4.4e-21, "450 K": 6.4e-19}, "its_activation_energy_near_300_K_eV": 0.12}}, "agreement_between_methods": {"the_level_lies": {"in the gap's lower half": "HSE06, DD-r²SCAN, HISS and r²SCAN"}, "the_lower_barrier_on_the_curves_is": {"the hole's": "HSE06, DD-r²SCAN, HISS and r²SCAN"}, "the_electron's_capture_is": {"inverted": "HSE06, DD-r²SCAN, HISS and r²SCAN"}, "the_hole's_capture_is": {"not inverted": "HSE06, DD-r²SCAN, HISS and r²SCAN"}, "range_of_λ_among_the_hybrids_as_percent_of_its_mean": 28}, "atoms_in_HSE06": {"orbital_that_takes_the_carrier": "By Löwdin's projections at x = 0.5 and one k-point, which can make like atoms differ, it has 62% on N7 (mostly p) and 6% on N9 (mostly p), and 8% on the half of the atoms that is furthest from the defect.", "bonds_and_near_distances_that_change_most_Å_from_+2_to_+1": ["N7–Ca1 2.340 → 2.225", "Al3–N7 1.936 → 1.839", "Al4–N7 1.904 → 1.829", "Al5–N7 1.902 → 1.834", "N8–Ca1 2.829 → 2.889", "Al3–N8 1.891 → 1.934"], "columns": "atom | place at x = 0, in Å from the defect's middle | move to x = 1, in Å | moments at x = 0 and 1, in μB | Bader charges likewise", "nearest_atoms": ["Be1 | -0.27 -1.61 -0.21 | 0.00 0.00 0.00 | 0.02 0.02 | 1.71 1.71", "Ca1 | 1.02 1.31 -0.09 | 0.03 0.00 0.05 | 0.10 0.03 | 1.49 1.47", "N1 | -0.50 -0.31 0.74 | 0.00 -0.01 0.01 | 0.57 0.58 | -1.08 -1.07", "N2 | -0.35 -0.96 2.00 | 0.00 -0.01 0.02 | 0.17 0.16 | -1.50 -1.52", "N3 | 1.27 -2.11 -0.49 | 0.00 0.00 0.00 | 0.01 0.01 | -2.49 -2.49", "N4 | -1.79 -2.15 -0.49 | 0.00 0.00 -0.01 | 0.05 0.05 | -2.45 -2.46", "Al1 | -1.99 1.47 0.40 | 0.01 0.02 -0.01 | 0.01 0.01 | 2.44 2.43", "N5 | 3.00 0.51 -0.53 | 0.03 -0.02 -0.01 | 0.01 0.00 | -2.37 -2.38", "N6 | 1.26 1.56 2.18 | 0.00 -0.02 0.06 | 0.03 0.01 | -2.37 -2.39", "Al2 | -0.29 0.78 2.78 | 0.00 -0.01 0.01 | 0.02 0.02 | 2.49 2.49", "N7 | 1.30 3.59 -0.54 | -0.01 -0.11 0.04 | 0.66 0.01 | -1.79 -2.39", "N8 | 1.32 1.51 -2.90 | 0.01 0.01 -0.01 | 0.01 0.00 | -2.48 -2.48", "Al3 | 1.31 3.35 -2.46 | 0.00 0.01 0.12 | 0.03 0.00 | 2.48 2.48", "Al4 | -0.32 4.24 0.23 | 0.09 -0.02 -0.05 | 0.02 0.00 | 2.48 2.48", "Al5 | 2.94 4.24 0.19 | -0.09 -0.04 -0.04 | 0.02 0.00 | 2.48 2.49", "N9 | -0.27 5.98 -0.44 | -0.02 0.02 0.01 | 0.05 0.00 | -2.44 -2.48"]}, "curves_in_HSE06": {"columns": "x | Q in u½Å | the cell's energy in eV above its own minimum, of Be_Al–Ca_Al(+2) | of Be_Al–Ca_Al(+1). Brackets mark a point that the curve leaves out, as one charge's electrons are changing their state there or before it, and a dash one that wasn't obtained.", "points": ["-2.21 | -2.83 | 2.586 | –", "-1.60 | -2.05 | 1.390 | (3.414)", "-1.04 | -1.33 | 0.596 | (2.445)", "-0.51 | -0.65 | 0.143 | 1.407", "0.00 | 0.00 | 0.000 | 0.638", "0.25 | 0.32 | 0.034 | 0.364", "0.50 | 0.64 | 0.133 | 0.164", "0.75 | 0.96 | 0.273 | 0.041", "1.00 | 1.28 | (0.362) | 0.000", "1.46 | 1.87 | (0.526) | 0.146", "1.93 | 2.47 | (0.976) | 0.607", "2.40 | 3.08 | (1.760) | 1.407", "2.89 | 3.71 | (2.941) | 2.607"]}, "host_crystal": {"primitive_cell_Å": ["3.1071 0.0000 0.0000", "-1.5536 2.6908 0.0000", "0.0000 0.0000 4.9789"], "supercell_matrix": [[-4, 0, 0], [1, -2, 2], [2, 5, 0]], "nearest_image_Å": 12.4, "means_over_directions_in_r²SCAN": {"optical_permittivity": 4.24, "static_permittivity": 8.23, "mean_longitudinal_optical_phonon_meV": 113}, "masses_of_one_band_and_valley_in_HSE06": {"electron": {"density_of_states": 0.3, "harmonic_mean": 0.3}, "hole": {"density_of_states": 1.6, "harmonic_mean": 0.64}}}, "notes_on_the_results": {"notes_with_values_in_HSE06_unless_they_name_another_method": ["The search for starts, in HSE06 or r²SCAN, met a state well under its own lowest Be_Al–Ca_Al(+2), at this charge or another, in which the host had rearranged further or another defect had formed. That state wasn't taken as a start.", "This Be_Al–Ca_Al(+1) lies 0.02 eV above the lowest that was found at that charge. The level between the two charges' lowest states is at 0.09 eV from the valence band's edge.", "The search for starts, in HSE06 or r²SCAN, met a state a little under its own lowest Be_Al–Ca_Al(+1), at this charge or another, in which the host had rearranged further or another defect had formed. That state wasn't taken as a start.", "In HSE06, DD-r²SCAN and r²SCAN the carrier changes its orbital on the defect between the minima. The curves keep to one orbital, so barriers beyond that change are less sure.", "In r²SCAN an atom ended over 0.25 Å from its start, so the values are for another structure than HSE06's."]}, "run_times": ["HSE06 relaxation and search for lower electronic states in our DFT code, 3 runs (160 atoms): 20 to 30 s each on one H100.", "HSE06 in our DFT code: both charges' relaxations, the points of both curves, and the searches for lower electronic states (160 atoms): 185 s on one H100.", "HSE06 relaxation of the perfect supercell, and band edges in the primitive cell, in our DFT code (160 atoms): 16 s on one H200.", "HSE06 electron–phonon couplings with the band edges in our DFT code (160 atoms): 99 s on one H100.", "DD-r²SCAN in our DFT code: both charges' relaxations, the points of both curves, and the searches for lower electronic states (160 atoms): 228 s on one H100.", "DD-r²SCAN relaxation of the perfect supercell, and band edges in the primitive cell, in our DFT code (160 atoms): 17 s on one H200.", "HISS in our DFT code: both charges' relaxations, the points of both curves, and the searches for lower electronic states (160 atoms): 251 s on one H100.", "HISS relaxation of the perfect supercell, and band edges in the primitive cell, in our DFT code (160 atoms): 34 s on one H200.", "r²SCAN in our DFT code: both charges' relaxations, the points of both curves, and the searches for lower electronic states (160 atoms): 563 s on 32 vCPUs (Intel Xeon 6975P-C).", "r²SCAN relaxation of the perfect supercell, and band edges in the primitive cell, in our DFT code (160 atoms): 12 s on one H200."]}